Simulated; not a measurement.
{"formula": "V2O5", "space_group": "Cmcm", "property": "band gap", "method": {"name": "HSE06, without phonons or spin–orbit coupling, but for the values that name the coupling", "program": "dft", "known_error": "In our tests on 25 oxides of early transition metals to which it gave 2 to 4 eV, HSE06 missed the measured gap, mostly an edge of absorption, by 0.4 eV on average, and was usually too wide."}, "notes": ["HSE06's band edges were sought on its k-mesh, at points where the ground state's bands lie at or near their edges, and where its own levels pointed to a narrower gap. So a place that symmetry doesn't fix is usually taken from those bands, and is only rough.", "Coordinates of k are in the reciprocal axes of the conventional cell."], "caution": "The crystal's structure or ground state is in some doubt; see the notes after the results.", "structure": {"cell": {"a": 3.529, "b": 9.737, "c": 11.371}, "sites": [["V", "8f", 0, 0.2031, 0.1047], ["O", "4c", 0, 0.2706, 0.25], ["O", "8f", 0, 0.0433, 0.1197], ["O", "8f", 0, 0.2506, 0.5682]], "relaxed_in": "r²SCAN+rVV10", "starting_structure": "a calculated one from the Alexandria database"}, "values": {"band_gap_eV": 3.7, "gap_type": "indirect", "valence_top_at": "near k = (0.33, 1, 0.33)", "conduction_bottom_at": "zone-boundary point k = (0, 1, 0)", "least_direct_gap_eV": 3.95, "least_direct_gap_at": "Γ", "band_gap_with_spin_orbit_eV": 3.7}, "measured": ["Measured on V2O5 (Pmmn): band gap 2.2 eV.", "Measured on V2O5 (orthorhombic, Pmmn): band gap 2.24 eV (semiconducting state, below transition temperature).", "Measured on V2O5 (orthorhombic Pmmn): optical gap 2.08 eV (powder, 300 K, UV-vis diffuse reflectance).", "Measured on V2O5 (Pmmn): smallest direct gap 2.3 eV (powder, diffuse reflectance)."], "ground_state": {"method": "r²SCAN+rVV10", "program": "dft", "energy_above_hull_meV_per_atom": 58, "band_gap_eV": 2.49, "magnetic_order": "none"}, "notes_on_the_results": {"notes": ["Spin–orbit coupling doesn't change the gap in r²SCAN on this structure, and so is taken not to change HSE06's.", "The remaining notes are on the crystal's structure and ground state.", "The crystal lies 58 meV per atom above another structure of this formula, one from our own calculations in space group P4/n.", "Another structure of this formula, a measured one (COD 2020756) in space group Pmmn, lies 44 meV per atom below the crystal."]}, "run_times": {"this_property": ["HSE06 single point with band energies (14 atoms, 54 k-points, bands at 8 k-points): 21 s on 16 vCPUs (AMD EPYC).", "r²SCAN single point, 2 runs (14 atoms): 4 s (48 k-points) and 14 s (192 k-points) on 4 vCPUs (AMD EPYC).", "r²SCAN single point with band energies, 4 runs (14 atoms, 48 k-points): from 6 s (bands at 10 k-points) to 15 s (bands at 77 k-points) on 4 vCPUs (AMD EPYC), summing to 40 s.", "r²SCAN+SOC single point with band energies (14 atoms, 48 k-points, with a search for the band edges over many further k-points): 9 s on 16 vCPUs (AMD EPYC).", "Together these used 12 vCPU-minutes.", "Of these, the runs added for a study of the band edges with spin–orbit coupling (methods run: r²SCAN, r²SCAN+SOC) used 6.3 vCPU-minutes.", "A calculation may also rest on runs that weren't added for it."]}}